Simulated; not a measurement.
{"title": "HF turning OH into H₂O, on hydroxylated rutile SnO₂(110), with 4.7 terminal OH and 4.7 bridging OH per nm²", "sort": "an anion's removal by an acid", "process": "chemical etching, by neutral molecules or atoms in a vacuum, with no ions, light or solvent", "equation": "*Sn + *OH + HF(g) → *Sn–F + H₂O(g)", "notation": "A star marks an atom that is bound to the rest of the solid, a dot a dangling bond, and (g) one molecule or atom in the gas.", "surface": "hydroxylated rutile SnO₂(110), with 4.7 terminal OH and 4.7 bridging OH per nm².", "molecules": ["HF, hydrogen fluoride"], "series": [{"series": "A molecule parts over two of the surface's atoms (the proton's relay: none; the surface: hydroxylated rutile SnO₂(110), with 4.7 terminal OH and 4.7 bridging OH per nm²; the atoms to which its halves are drawn: Sn and OH)", "what_changes": "the etchant", "here": "HF"}, {"series": "A molecule parts over two of the surface's atoms (the etchant: HF; the surface: hydroxylated rutile SnO₂(110), with 4.7 terminal OH and 4.7 bridging OH per nm²; the atoms to which its halves are drawn: Sn and OH)", "what_changes": "the proton's relay", "here": "none"}, {"series": "A molecule parts over two of the surface's atoms (the etchant: HF; the proton's relay: none; the atoms to which its halves are drawn: a cation and OH)", "what_changes": "the surface and its site", "here": "hydroxylated rutile SnO₂(110), with 4.7 terminal OH and 4.7 bridging OH per nm²; Sn and OH"}], "method": {"slab": "The slab was cut from the bulk crystal, with 4 trilayers, of which the lowest 2 are held. Water was split on it, at places that were sought with the learned potential PET-MAD and ranked in r²SCAN+rVV10. Its back has the same ending, which is held too. For this record DFT relaxed all but the 90 held atoms of the slab's 180 (Sn₄₈H₂₄O₁₀₈), in a periodic cell of 11.71 by 11.71 Å at 70° (1.29 nm²) that is 30 Å high. The cell's sides and the held atoms' places were set beforehand, with our DFT code, another plane-wave PAW code.", "dft": "Plane-wave PAW DFT in VASP 6.6.1, with a cutoff of 500 eV, the Γ point alone, Gaussian smearing of 0.01 eV and a dipole correction. Each gas is one molecule in a box, at the same cutoff. The PAW datasets are VASP's F_GW_new, H_GW, O_GW_new and Sn_d, whose projectors are applied in real space on slabs. Structures were converged on r²SCAN+rVV10's own forces, to 0.03 eV/Å unless a doubt says otherwise, by our optimiser, in which a learned potential only chooses the next point. Each energy is then a single point from a fresh start, with its total moment held at a whole number. Where a closed shell on a slab had orbitals that polarise easily, or a narrow gap, a start with opposed moments was tried too, and a triplet if that won, if the gap was narrow or, in r²SCAN+rVV10, if one atom had filled and empty levels close together. A molecule with a small gap was tried at other total moments. Other methods began from r²SCAN+rVV10's moments, and on a slab kept an open shell's total. The lowest state is given, and that search can miss a lower one. The values in HSE06-D3(BJ), rev-vdW-DF2 and RPBE are such single points on r²SCAN+rVV10's structures, and not those methods' own minima or saddles. RPBE has no dispersion term, so can put a state that dispersion binds, as it does a large adsorbed molecule, far too high. Short launches in RPBE start each run, seed its spins, and print the charges of r²SCAN+rVV10's orbitals, which they then hold still. Their energies and forces, of which VASP can warn, aren't used. HSE06's exact exchange is on VASP's coarser grid (PRECFOCK = Fast), which by an estimate puts about 1% of such cases off by 0.02 to 0.05 eV, or over 10% of a small value.", "search": "Paths were searched with the potential PET-MAD (PET-MAD-S 1.6, learned from r²SCAN without spin), with D3(BJ) added. From 9 choices of reacting atoms it relaxed 162 poses with the bonds half made, tried to climb from 17 of them to saddles, and drove the bonds from 16 other starts, and found 25 paths, repeats included. The choices were of these sorts: over two bonded atoms; over two atoms that aren't bonded. 5 of the lowest paths were then tried in DFT. The record gives one that runs downhill from the gas if there is one, and otherwise the lowest, preferring those without side reactions. A lower path, or another reaction altogether, may exist. Any barrier between the gas and the path's start wasn't searched for in DFT. Beside those counts, a second search from 26 new starts, with another learned potential, offered DFT two further paths. The lowest product was also sought by a second search, from new starts.", "zero_point_terms": "They are harmonic, from the vibrations of 18 atoms at and around the reacting bonds, with all the others held. DFT's are from central differences of 0.03 Å, which soften the turning of an X–H, so that a free H₂'s or HF's reads up to about 200i cm⁻¹. "}, "known_errors": ["This sort of step hasn't been checked against measurements. Where 17 saddles from the same search were set against experiments, mostly for small molecules on silicon and metals, r²SCAN+rVV10's energy from the gas was off by 0.38 eV on average (70% of their mean size), and too low in 16. These checks, and any counts of repeated searches, are from calculations in our DFT code, another code. The quickest 26 of 28 steps that were searched afresh in both codes had the same sort of outcome, though in one a search found only a part of the path. Their r²SCAN+rVV10 barriers and other energies differed by a mean 0.018 eV (under 2%), and by at most 0.05 eV but for two reaction energies (0.13 and 0.28 eV), whose searches probably found different products. The other 2 weren't compared.", "In a random 44 steps with a whole barrier, a harder search from another seed moved that by a mean 0.04 eV (3%), and lowered no highest saddle by over 0.05 eV, but in two it found only a barrier 0.3 or 0.5 eV (5 or 48%) higher. Of eight with a partial or stray path, it lowered one by 1.05 eV (75% of those barriers' mean). Of 11 with no barrier, it gave a saddle in one. ", "Energies are electronic ones, extrapolated to no smearing, with no zero-point, thermal or entropy terms and no spin–orbit coupling. They hold for this slab and coverage, and the slab's size wasn't varied for this case."], "doubts": ["Binding on this face changes with the number of layers. On the bare slab, split water is bound about 0.1 eV (6%) more weakly than with five or six."], "reacting_bonds": {"mechanism_searched": "The molecule's F goes to Sn. Its H goes to OH, which leaves as H₂O.", "site_and_mechanism": "over two atoms that aren't bonded", "bonds_to_form": ["Sn145–F181", "O171–H182"], "bonds_to_break": ["F181–H182"], "bonds_free_to_break_or_stay": ["O171–Sn140"]}, "outcome": "No saddle was found, and the barrier is unknown. A rough scan of the bonds' lengths rose 0.15 eV above both the path's start and the products apart.", "values": [{"quantity": "barrier", "definition": "No saddle was found, in r²SCAN+rVV10. The other methods didn't test that.", "eV": null}, {"quantity": "adsorption energy", "definition": "The energy of the path's start less that of the reactants apart. It's negative where the gas binds, before it reacts. Only places near the reacting sites were searched.", "eV": {"r²SCAN+rVV10": -0.76, "HSE06-D3(BJ)": -0.7, "rev-vdW-DF2": -0.64, "RPBE": -0.33}, "agreement": "The slab's 3 methods with dispersion agree on the sign, and span 0.12 eV, or 16% of r²SCAN+rVV10's value. RPBE, without dispersion, has the same sign as r²SCAN+rVV10.", "zero_point_term_to_add_eV": {"r²SCAN+rVV10": 0.04}}, {"quantity": "reaction energy", "definition": "The energy of the products apart less that of the reactants apart. It's negative where the step releases energy. The surface after was relaxed from this path's end, and may not be in its lowest form.", "eV": {"r²SCAN+rVV10": -0.22, "HSE06-D3(BJ)": -0.17, "rev-vdW-DF2": -0.18, "RPBE": -0.31}, "agreement": "The slab's 3 methods with dispersion agree on the sign, and span 0.05 eV, or 23% of r²SCAN+rVV10's value. RPBE, without dispersion, has the same sign as r²SCAN+rVV10.", "zero_point_term_to_add_eV": {"r²SCAN+rVV10": 0.01}}], "states": {"about": "All of these are r²SCAN+rVV10's, unless a key names another method. An atom's number is its place in the cell, and a bonded neighbour is any atom within about 1.3 times the sum of the covalent radii, which at a saddle can be a mere contact. Energies count from the surface before the step, with any arriving gas far away. Stiff vibrations are the harmonic ones above 1300 cm⁻¹, of the atoms around the reacting bonds alone. A slab's gap and edges are those of the whole thin slab at its k-points, surface states and underside included, so they aren't the material's own. Where a molecule has no bound empty level, its LUMO is a state of its box. The dipole is the whole cell's, and is positive where its positive end is on top. Bader's charges are from VASP's smooth valence density, in basins that critic2 found, and in tests lay up to 0.23 e from those of our DFT code (about 6% of Si's, and 10% of H's). ", "in_order": [{"state": "the surface before the step", "is": "a minimum", "lengths_Å": {"O171–Sn140": 2.03}, "stiff_vibrations_per_cm": [2934, 2957, 3703], "bonded_neighbours_Å": {"Sn140": "O171 2.03, O124 2.07, O134 2.07, O138 2.08, O154 2.09, O152 2.09", "Sn145": "O134 2.05, O153 2.05, O127 2.06, O131 2.06, O160 2.11, O157 2.11", "O171": "H180 0.97, Sn140 2.03"}, "bader_charges_e": {"Sn140": 2.56, "Sn145": 2.57, "O171": -1.27}, "gap_eV": {"r²SCAN+rVV10": 2.29, "HSE06-D3(BJ)": 3.36}, "band_edges_from_the_vacuum_eV": {"r²SCAN+rVV10": {"highest_filled": -7.49, "lowest_empty": -5.2}, "HSE06-D3(BJ)": {"highest_filled": -8.41, "lowest_empty": -5.05}}, "dipole_e_Å": -0.01}, {"state": "the arriving gas", "is": "a molecule of HF", "lengths_Å": {"F181–H182": 0.92}, "stiff_vibrations_per_cm": [4055], "bonded_neighbours_Å": {"F181": "H182 0.92", "H182": "F181 0.92"}, "bader_charges_e": {"F181": -0.77, "H182": 0.77}, "homo_lumo_gap_eV": {"r²SCAN+rVV10": 9.72, "HSE06-D3(BJ)": 10.73}}, {"state": "the path's start", "is": "a minimum", "energy_eV": -0.76, "lengths_Å": {"Sn145–F181": 3.59, "O171–H182": 1.23, "F181–H182": 1.11, "O171–Sn140": 2.06}, "stiff_vibrations_per_cm": [1451, 1490, 2846, 3093, 3553], "bonded_neighbours_Å": {"Sn140": "O134 2.06, O171 2.06, O124 2.06, O138 2.07, O154 2.08, O152 2.08", "Sn145": "O127 2.05, O153 2.05, O131 2.06, O134 2.06, O160 2.07, O157 2.11", "O171": "H180 0.98, H182 1.23, Sn140 2.06", "F181": "H182 1.11", "H182": "F181 1.11, O171 1.23"}, "bader_charges_e": {"Sn140": 2.58, "Sn145": 2.58, "O171": -1.29, "F181": -0.79, "H182": 0.71, "sum over the atoms from the gas": -0.08}, "gap_eV": {"r²SCAN+rVV10": 2.29, "HSE06-D3(BJ)": 3.36}, "dipole_e_Å": -0.2}, {"state": "the path's end", "is": "no minimum, but the point to which the atoms were dragged", "energy_eV": -0.06, "lengths_Å": {"Sn145–F181": 2.58, "O171–H182": 0.97, "F181–H182": 1.89, "O171–Sn140": 2.2}}, {"state": "the surface after the step", "is": "a minimum", "lengths_Å": {"Sn145–F181": 3.76}, "stiff_vibrations_per_cm": [2948, 3372], "bonded_neighbours_Å": {"Sn140": "F181 1.99, O124 2.06, O138 2.06, O134 2.07, O154 2.07, O152 2.08", "Sn145": "O134 2.04, O127 2.05, O153 2.05, O131 2.06, O157 2.10, O160 2.11", "F181": "Sn140 1.99"}, "bader_charges_e": {"Sn140": 2.6, "Sn145": 2.57, "F181": -0.76}, "gap_eV": {"r²SCAN+rVV10": 2.27, "HSE06-D3(BJ)": 3.33}, "band_edges_from_the_vacuum_eV": {"r²SCAN+rVV10": {"highest_filled": -7.66, "lowest_empty": -5.39}, "HSE06-D3(BJ)": {"highest_filled": -8.58, "lowest_empty": -5.24}}, "dipole_e_Å": -0.14, "other_bonds_since_the_reactants": "Sn140–F181 formed"}, {"state": "the leaving gas", "is": "a molecule of H₂O", "lengths_Å": {"O171–H182": 0.96}, "stiff_vibrations_per_cm": [1637, 3787, 3890], "bonded_neighbours_Å": {"O171": "H182 0.96, H180 0.96", "H182": "O171 0.96"}, "bader_charges_e": {"O171": -1.25, "H182": 0.62}, "homo_lumo_gap_eV": {"r²SCAN+rVV10": 7.19, "HSE06-D3(BJ)": 7.96}}]}, "structures": {"about": "Positions in Å of the reacting groups and the atoms that hold them, with the vacuum along +z. The minima and saddles are r²SCAN+rVV10's. The slab is periodic in its plane, so two bonded atoms may be printed a cell apart.", "the path's start": "O124 8.61 10.03 16.47; O127 9.17 14.78 17.17; O131 6.56 12.95 17.17; O134 9.06 12.08 18.44; O138 6.49 10.29 18.36; Sn140 8.54 10.10 18.53; Sn145 7.92 13.79 18.47; O152 10.61 9.96 18.69; O153 6.76 15.48 18.65; O154 7.98 8.10 18.62; O157 9.32 14.59 19.82; O160 6.60 12.91 19.79; O171 8.37 10.07 20.59; H180 7.62 9.49 20.82; F181 8.04 12.12 21.65; H182 8.22 11.13 21.18", "the surface after the step": "O124 8.61 10.01 16.46; O127 9.16 14.81 17.17; O131 6.53 12.97 17.18; O134 9.08 12.11 18.26; O138 6.48 10.29 18.33; Sn140 8.53 10.13 18.51; Sn145 7.93 13.79 18.45; O152 10.59 9.96 18.70; O153 6.75 15.46 18.69; O154 7.98 8.14 18.70; O157 9.33 14.56 19.81; O160 6.70 12.75 19.83; F181 8.34 10.62 20.43"}, "run_times": ["search for the step's paths with the learned potential PET-MAD and D3(BJ) (182 atoms): 6,966 s on 16 vCPUs (AMD EPYC).", "starts for a second search with the learned potential PET-MAD and D3(BJ) (182 atoms): 523 s on 8 vCPUs (AMD EPYC).", "searches for saddles and their ends with a learned potential, and not DFT (182 atoms): 75 s on one shared H100.", "single points on a second search's paths with the learned potential PET-MAD and D3(BJ) (182 atoms): 413 s on 4 vCPUs (AMD EPYC).", "r²SCAN+rVV10 relaxation in VASP, with the learned potential PET-MAD choosing the steps, 9 runs (179 to 182 atoms): 553 to 2,316 s each on 32 vCPUs (AMD EPYC, Intel Xeon).", "r²SCAN+rVV10 single point in VASP, after a rough start in RPBE, 11 runs (179 to 182 atoms): 433 to 1,454 s each on 32 vCPUs (AMD EPYC, Intel Xeon).", "r²SCAN+rVV10 relaxation of a molecule in VASP, with the learned potential PET-MAD choosing the steps, 2 runs (2 to 3 atoms): 98 to 112 s each on 8 vCPUs (AMD EPYC).", "r²SCAN+rVV10 single point of a molecule in VASP, after a rough start in RPBE, 2 runs (2 to 3 atoms): 94 to 97 s each on 8 vCPUs (AMD EPYC).", "r²SCAN+rVV10 search for saddles and their ends in VASP, with the learned potential PET-MAD choosing the steps (182 atoms): 66,932 s on 32 vCPUs (AMD EPYC).", "search for the lowest product with the learned potential PET-MAD and D3(BJ) (182 atoms): 401 s on 16 vCPUs (Intel Xeon).", "first guesses at the step's saddles with the learned potential PET-MAD and D3(BJ) (182 atoms): 390 s on 16 vCPUs (Intel Xeon).", "relaxations with a learned potential, and not DFT (179 atoms): 33 s on one shared H100.", "checks of the proposed structures with the learned potential PET-MAD and D3(BJ) (182 atoms): 64 s on 8 vCPUs (AMD EPYC).", "relaxations with the learned potential PET-MAD and D3(BJ) (179 atoms): 66 s on 8 vCPUs (AMD EPYC).", "rev-vdW-DF2 single point in VASP, after a rough start in RPBE, 4 runs (179 to 182 atoms): 488 to 1,018 s each on 16 vCPUs (AMD EPYC, Intel Xeon).", "RPBE single point in VASP, after a rough start in RPBE, 4 runs (179 to 182 atoms): 471 to 573 s each on 16 vCPUs (AMD EPYC, Intel Xeon).", "HSE06-D3(BJ) single point in VASP, after a rough start in RPBE, 4 runs (179 to 182 atoms): 1,257 to 2,438 s each on 32 vCPUs (AMD EPYC, Intel Xeon).", "rev-vdW-DF2 single point of a molecule in VASP, after a rough start in RPBE, 2 runs (2 to 3 atoms): 34 to 35 s each on 8 vCPUs (AMD EPYC).", "RPBE single point of a molecule in VASP, after a rough start in RPBE, 2 runs (2 to 3 atoms): 20 to 21 s each on 8 vCPUs (AMD EPYC).", "HSE06-D3(BJ) single point of a molecule in VASP, after a rough start in RPBE, 2 runs (2 to 3 atoms): 29 to 30 s each on 8 vCPUs (AMD EPYC).", "r²SCAN+rVV10 force constants by finite differences in VASP, 3 runs (179 to 182 atoms): 23,437 to 49,889 s each on 32 vCPUs (AMD EPYC, Intel Xeon).", "r²SCAN+rVV10 force constants by finite differences in VASP, 2 runs (2 to 3 atoms): 263 to 404 s each on 8 vCPUs (AMD EPYC)."]}